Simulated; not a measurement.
{"formula": "Ag2V3TeS6", "space_group": "Amm2", "property": "band gap", "method": {"name": "HSE06, without phonons or spin–orbit coupling", "program": "dft", "known_error": "In our tests on 44 magnetic insulators of 3d metals, HSE06 missed the measured gap, mostly an edge of absorption, by 0.7 eV on average, and was usually too wide."}, "notes": ["Whether the gap is direct is judged in the zone of the magnetic cell, which is twice as large as the crystal's primitive cell and folds its bands.", "HSE06 can open a false gap in a magnetic chalcogenide, pnictide or intermetallic compound of V, Cr, Fe, Co or Ni that is really a metal, or make a real gap far too wide: in one of our tests three times the measured one.", "HSE06 with spin–orbit coupling isn't set up here for magnets.", "Spin–orbit coupling, which is left out, may change this gap.", "The remaining notes are on the crystal's structure and ground state.", "Without a U, r²SCAN can turn an insulating sulfide or selenide with moments into a metal, as r²SCAN did GaV₄S₈ in our tests, though most such metals had no gap in HSE06 either."], "caution": "Some of these results are doubtful; see the notes after them.", "structure": {"cell": {"a": 8.027, "b": 9.622, "c": 5.583}, "sites": [["Ag", "4d", 0, 0.1693, 0], ["V", "2b", 0.5, 0, 0.1785], ["V", "4e", 0.5, 0.1698, 0.6939], ["Te", "2a", 0, 0, 0.5242], ["S", "4c", 0.3281, 0, 0.5224], ["S", "8f", 0.3174, 0.1676, 0.0219]], "relaxed_in": "r²SCAN", "starting_structure": "a measured one from the Crystallography Open Database"}, "values": {"band_gap_eV": 0.34, "gap_type": "indirect", "least_direct_gap_eV": 0.66, "band_gap_with_spin_orbit_eV": null, "sizes_of_the_largest_moments_within_atomic_spheres_μB": {"V": 1.22}}, "ground_state": {"method": "r²SCAN", "program": "dft", "energy_above_hull_meV_per_atom": 0, "band_gap_eV": 0.0, "band_gap_with_spin_orbit_eV": 0.0, "magnetic_order": "antiferromagnetic"}, "notes_on_the_results": {"notes": ["HSE06's state is the lower of two that were found with the d or f orbitals filled differently, by 18 meV per atom.", "The remaining notes are on the crystal's structure and ground state.", "The crystal's relaxation began in space group P-62m with 12 atoms in the primitive cell, and didn't keep that symmetry.", "DFT often gives a metal weak moments that the real one lacks, so this one's may not be real.", "The ground state's Fermi level lies about 0.3 eV below a gap of about 0.6 eV, with 2 holes between them for every 24 atoms."]}, "run_times": {"this_property": ["HSE06 single point with band energies, 3 runs (24 atoms, 54 k-points, spin-polarised): from 17 min to 34 min (both of those: bands at 6 k-points) on 32 vCPUs (AMD EPYC), summing to 70 min.", "PBEsol+U single point, 8 runs (24 atoms, 8 k-points, spin-polarised): 25 s to 3.9 min each on 4 vCPUs (AMD EPYC), summing to 9.8 min.", "PBEsol+U search for the lowest filling of the orbitals (24 atoms, 8 k-points, spin-polarised, light settings): 4.6 min on 4 vCPUs (AMD EPYC).", "Together these used 38 vCPU-hours."]}}